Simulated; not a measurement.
{"formula": "EuSbO2I", "space_group": "Cmcm", "property": "magnetic ground state among collinear orders", "method": {"name": "r²SCAN", "program": "dft", "known_error": "On compounds whose moments are Eu's in our tests, it told rightly whether a magnet has a net moment or is an antiferromagnet in 40 of 65, gave a net moment to 25 of the 51 antiferromagnets, and gave moments to all 6 that have no magnetic order. Its competing phases and elements may have used any of our builds. Put on one zero, their energies agreed within 0.13 meV per atom in nine of ten, but about one magnetic run in fifty ended in another state."}, "notes": ["The moments are spins alone, and a site's is that within a sphere whose radius is about 0.4 of its atom's shortest bond.", "The values with spin–orbit coupling rest on a further run, with no atom moved and the spins started along c. All the others leave it out.", "r²SCAN can make the volume of a compound of divalent Eu 5% too small.", "r²SCAN puts europium's filled 4f states too high, so the real gap may be much wider than r²SCAN's.", "The ground state's two gaps alone don't show whether spin–orbit coupling has inverted the bands.", "With spin–orbit coupling a gap in r²SCAN is usually too narrow, unless the bands are inverted, so it needn't be nearer the real one than the gap without."], "caution": "Some of these results are doubtful; see the notes after them.", "structure": {"cell": {"a": 5.788, "b": 13.616, "c": 5.554}, "sites": [["Eu", "4c", 0, 0.1003, 0.25], ["Sb", "4c", 0, 0.4313, 0.25], ["O", "8e", 0.2768, 0, 0], ["I", "4c", 0, 0.7555, 0.25]], "relaxed_in": "r²SCAN", "starting_structure": "a calculated one, made by putting other elements into a structure from the Materials Project or the Crystallography Open Database and relaxing it with the learned potential PET-OMat"}, "values": {"magnetic_order": "ferromagnetic", "kind_of_order_is_decided_in_this_method": true, "net_moment_μB_per_formula_unit": 7.0, "magnetisation_T": 0.75, "site_moments_μB": {"Eu": 6.75}, "with_spin_orbit": {"sizes_of_spin_moments_μB": {"Eu": 6.72}, "net_spin_moment_μB_per_formula_unit": 6.98}, "without_it_on_the_same_k_points": {"sizes_of_spin_moments_μB": {"Eu": 6.75}, "net_spin_moment_μB_per_formula_unit": 7.0}, "list_of_orders": [{"order": "parallel spins", "energy_meV_per_magnetic_atom": 0}, {"order": "spins opposed in none of the Eu–Eu pairs at 3.90 Å, half at 5.72 Å and half at 7.40 Å", "energy_meV_per_magnetic_atom": 1.5}, {"order": "spins opposed in none of the Eu–Eu pairs at 3.90 Å, all at 5.72 Å and all at 7.40 Å", "energy_meV_per_magnetic_atom": 2.3}, {"order": "spins opposed in half of the Eu–Eu pairs at 3.90 Å, half at 5.72 Å and none at 7.40 Å", "energy_meV_per_magnetic_atom": 2.7}, {"order": "spins opposed in all of the Eu–Eu pairs at 3.90 Å, none at 5.72 Å and all at 7.40 Å", "energy_meV_per_magnetic_atom": 2.8}]}, "ground_state": {"method": "r²SCAN", "program": "dft", "energy_above_hull_meV_per_atom": 0}, "notes_on_the_results": {"notes": ["By their coarse meshes of k-points, the list's energies can be several meV off.", "Going by its formulas, the lowest mixture of competing phases holds more trivalent Eu than the crystal does. r²SCAN binds that ion too weakly, and so puts the crystal too low against that mixture.", "This is the lowest state found from ten collinear starts. The list's distances and energies, per Eu, are from rougher runs with fewer k-points, on the structure relaxed from parallel spins. With the full k-points, and relaxed only where that promised a gain, the best other state lies 1.5 meV per Eu higher. The list leaves out further states, from +2.8 up."]}}